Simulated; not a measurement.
{"step": "W((CH3)3CN)2(N(CH3)2)2* → W((CH3)3CN)2(CH3NCH2)(N(CH3)2)* + H*", "face": "tetragonal WSi₂(112)", "about": "Part of a network of reactions for the thermal atomic layer deposition of WSi2 on itself. The slab was cut from the crystal at rev-vdW-DF2's lattice (a = 3.226, c = 7.858 Å), and is 8.4 Å thick, with its lowest 57% of atoms held and Si outermost. In rev-vdW-DF2 it had the lowest surface energy of 19 endings of 9 low-index faces that aren't polar, each in its smallest cell, at chemical potentials midway between those of the film's equilibria with its two neighbouring solids. In rev-vdW-DF2's tests of this slab with Cl, CO and an adatom, a finer k-mesh than the energies' moved an energy of adsorption by up to 0.005 eV (0.3%), a wider cell (where the site was the same) by 0.04 eV (2.4%), and more held layers by 0.09 eV (5.5%), where the percentages are of those energies' mean size. Its outer atoms shift off their symmetric places, in patterns that lie within 0.02 eV a cell of one another. The film is taken to be this form of the crystal, though it may grow in another, or be amorphous.", "method": "Plane-wave PAW DFT in our DFT code. rev-vdW-DF2 made the structures and vibrations, from starts that learned potentials proposed, and r²SCAN+rVV10, optB88-vdW and RPBE are single points on those structures. optB88-vdW is close kin to rev-vdW-DF2, so their agreement shows little, and RPBE has no dispersion, so it binds large fragments too weakly. A star marks what is adsorbed. Each fragment is alone in its cell on a clean face, where a film that grows is crowded and rough. Energies are electronic, with no zero-point energy unless they say so. The slab is W32Si80, with its lowest 64 atoms held, in a cell of 1.66 nm² by 27.5 Å, with a dipole correction. Its k-mesh is 2×2 shifted for structures and 3×3 shifted for energies, which are extrapolated from a Gaussian smearing of 0.2 eV. Each energy had a search for lower electronic states. rev-vdW-DF2's also tested for a magnet, and the other methods have spin only where it found one. Wavenumbers are with the slab held still, so by the reduced mass the stretch of a bond to one of its atoms is too low, by up to about half where that atom is much the lighter. Reactants and products are each at their lowest found, and apart, from runs that aren't among those timed here. For a metal complex that any cycle doses, a whole silane, H2, O2, O3 and N2O, that is only among the forms in which it lands from the gas. Free molecules and solids were relaxed in rev-vdW-DF2 too, in cells and meshes of their own, and each method has one cutoff for them and the slab. Atoms count as bonded within 1.22 times the sum of their covalent radii plus 0.1 Å, and hollows of different stacking aren't told apart.", "search": "The learned potential PET-MAD began 18 scans and 40 guesses with the bonds half made, and refined the lowest, which it also tried at 24 other places. Another learned potential climbed from 32 copies of the lowest tops. A second search began from a low pose of W((CH3)3CN)2(N(CH3)2)2* that DFT had relaxed. DFT tried 5 of the lowest paths, and a lower one may exist. Moves between sites and conformers are taken to be faster than the step. One calculator jumped between all these structures, which is the likely cause of any warning on its trajectory's energy.", "known_errors": ["Against 15 barriers of small molecules on Ru, Rh, Ir and NiAl, derived from measurements (three are those of functionals that match molecular beams, one of them RPBE), the mean absolute error was 0.41 eV (46% of the mean size) in rev-vdW-DF2, 0.50 (55%) in r²SCAN+rVV10, 0.35 (39%) in optB88-vdW and 0.16 (18%) in RPBE. On average rev-vdW-DF2 put the 7 from the gas 0.56 eV (77%) too low, the 5 splittings on the surface 0.29 eV (31%) too low and the 3 recombinations 0.28 eV (22%) too high. In rev-vdW-DF2, 29 differences between them of over 0.2 eV (0.87 on average) were 58% off, and 86% had the right sign. So rev-vdW-DF2 missed our pass mark (0.2 eV and 25%, with differences under 50% off and 85% right in sign). RPBE met it. Trends between faces are barely tested. No measured case had a halogen, a precursor or a large ligand, or was on Mo or a silicide.", "In all 26 whole reactions that were checked against tabulated enthalpies (of metal halides, carbonyls and RuO₄), all four methods put the way from the gaseous precursor to the film too far uphill, by a mean 1.6 to 1.9 eV a molecule (47% to 57% of the mean size). Their spread doesn't show this error, and how it's shared among the steps is unknown.", "A random 162 steps were searched again on PET-MAD alone, about three times as hard and from another seed. In rev-vdW-DF2 its top was over 0.1 eV lower (about 14% of a typical barrier) in 24, and that much higher in 11. Only 10 of the lower ones were converged saddles that lead to the products, and those were at most 0.5 eV lower.", "As a test of the program alone, VASP made r²SCAN+rVV10 single points on the same structures for 1099 steps of smaller fragments without spin. Its barriers differed from our DFT code's by a mean 0.004 eV (0.6% of their mean size), and by at most 0.03."], "outcome": "The top is a saddle that was converged on DFT's forces, with a negative curvature along its mode. DFT relaxations from its two sides gave the structures before and after it. Those could stop at 0.05 eV/Å, so either may be a shelf and no true minimum.", "top_above_the_reactants_eV": {"rev-vdW-DF2": 1.73, "r²SCAN+rVV10": 1.91, "optB88-vdW": 1.78, "RPBE": 1.92, "range": "0.19 eV, 10% of their mean size (0.18 eV without RPBE)"}, "top_above_the_free_molecule_eV": {"rev-vdW-DF2": -1.39, "r²SCAN+rVV10": -1.7, "optB88-vdW": -1.49, "RPBE": 1.89, "range": "3.59 eV, 222% of their mean size (0.31 eV without RPBE)", "signs": "differ, but only by RPBE's"}, "reaction_energy_eV": {"rev-vdW-DF2": -0.06, "r²SCAN+rVV10": -0.12, "optB88-vdW": -0.01, "RPBE": 0.02, "range": "0.14 eV, of values near zero (0.11 eV without RPBE)", "signs": "too near zero to tell"}, "rates": {"about": "By transition-state theory, at kT/h over the highest in free energy of the top and the two sides, with no tunnelling, diffusion or count of equivalent paths. Where two fragments meet, a constant is per site, and is to be multiplied by both coverages. The adsorbate's atoms vibrate harmonically on a rigid slab, with imaginary modes and those under 50 cm⁻¹ raised to that, which understates the entropy of what is loosely bound.", "°C": [200, 300, 400], "forward": {"rev-vdW-DF2_zero_point_change_to_the_top_eV": -0.21, "rev-vdW-DF2_prefactor_over_the_top_at_300_°C_per_s": "8.1e+12", "log10_rate_constant_per_s": {"rev-vdW-DF2": [-3.4, -0.5, 1.6], "r²SCAN+rVV10": [-5.3, -2.0, 0.3], "optB88-vdW": [-3.9, -0.9, 1.2], "RPBE": [-5.5, -2.2, 0.1], "range": [2.1, 1.7, 1.5], "range_without_RPBE": [1.9, 1.5, 1.3]}}, "backward": {"rev-vdW-DF2_zero_point_change_to_the_top_eV": -0.08, "rev-vdW-DF2_prefactor_over_the_top_at_300_°C_per_s": "9.7e+12", "log10_rate_constant_per_s": {"rev-vdW-DF2": [-5.3, -2.1, 0.2], "r²SCAN+rVV10": [-7.8, -4.1, -1.5], "optB88-vdW": [-5.3, -2.1, 0.2], "RPBE": [-6.6, -3.1, -0.6], "range": [2.5, 2.0, 1.7], "range_without_RPBE": [2.5, 2.0, 1.7]}}, "from_the_gas": {"about": "Of an ideal gas that is trapped at every collision, and then either leaves or takes this step, on 15 sites a nm².", "collisions_per_site_and_s_at_10_Pa": [4000.0, 3600.0, 3300.0], "log10_chance_per_collision": {"rev-vdW-DF2": [0.0, 0.0, -0.1], "r²SCAN+rVV10": [0.0, 0.0, 0.0], "optB88-vdW": [0.0, 0.0, 0.0], "RPBE": [-29.6, -26.2, -23.7], "range": [29.6, 26.2, 23.7], "range_without_RPBE": [0.0, 0.0, 0.1]}}}, "in_rev-vdW-DF2": {"apart": {"W((CH3)3CN)2(N(CH3)2)2*": "W to 2 Si and 1 W; N to 1 Si (×2)", "W((CH3)3CN)2(CH3NCH2)(N(CH3)2)*": "W to 2 Si and 1 W; C to 1 Si; N to 1 Si (×2)", "H*": "H to 1 Si"}, "along_the_path": {"before": {"eV_against_the_top_on_the_structures_mesh": -1.73, "parting_C35–H37_Å": 1.11, "bonded": "W to 2 Si and 1 W; N to 1 Si (×2)"}, "top": {"eV_against_the_top_on_the_structures_mesh": 0.0, "parting_C35–H37_Å": 1.8, "bonded": "W to 2 Si and 1 W; N to 1 Si (×2); H to 1 W"}, "after": {"eV_against_the_top_on_the_structures_mesh": -0.36, "parting_C35–H37_Å": 3.1, "bonded": "W to 2 Si and 1 W; N to 1 Si (×2); H to 1 W"}}, "at_the_top": {"bonds_to_the_slab_Å": {"W1–Si(s)": [2.75, 3.07], "W1–W(s)": [2.84], "N15–Si(s)": [1.75], "H37–W(s)": [1.91], "N43–Si(s)": [1.83]}, "own_bonds_Å": {"C2–C6": 1.54, "C6–C7": 1.54, "C6–C11": 1.53, "W1–N15": 1.98, "C6–N15": 1.5, "C16–C20": 1.54, "C20–C21": 1.54, "C20–C25": 1.54, "W1–N29": 1.76, "C20–N29": 1.45, "W1–N34": 2.1, "C30–N34": 1.47, "N34–C35": 1.33, "W1–N43": 2.45, "C39–N43": 1.48, "N43–C44": 1.48}, "bader_charge_e": -1.14, "bader_charges_e": {"W1": 1.84, "C2": 0.01, "C6": 0.35, "C7": 0.01, "C11": 0.02, "N15": -1.52, "C16": 0.02, "C20": 0.39, "C21": 0.02, "C25": 0.03, "N29": -1.08, "C30": 0.33, "N34": -1.18, "C35": 0.45, "C39": 0.29, "N43": -1.36, "C44": 0.29}, "work_function_eV": {"clean": 4.64, "with_it": 3.44}, "d_band_centre_of_the_bonded_atoms_when_clean_eV": -0.3, "largest_move_of_a_slab_atom_Å": 0.43, "wavenumbers_cm-1": "680i 47 55 61 71 78 96 104 106 117 121 135 146 150 167 194 203 205 215 225 227 241 252 258 266 269 277 282 284 294 297 301 314 319 343 362 369 377 385 406 441 466 469 506 514 516 529 560 574 658 671 778 791 858 889 892 895 897 899 925 936 948 966 1004 1006 1008 1011 1013 1064 1072 1084 1095 1126 1132 1136 1155 1185 1189 1194 1198 1200 1205 1221 1329 1333 1335 1339 1339 1366 1369 1378 1387 1403 1414 1416 1418 1424 1425 1427 1429 1430 1436 1437 1440 1441 1443 1444 1452 1456 1458 1463 1468 2890 2909 2931 2932 2934 2944 2946 2947 2956 2963 2971 2980 2989 2992 2999 3008 3009 3011 3014 3020 3026 3027 3035 3044 3045 3050 3056 3060 3076", "structure_Å": "W1 0.00 0.00 1.77; C2 -3.42 -2.14 2.87; H3 -3.84 -2.54 1.94; H4 -3.68 -1.08 2.94; H5 -3.89 -2.68 3.72; C6 -1.90 -2.36 2.91; C7 -1.61 -3.86 2.71; H8 -2.04 -4.42 3.56; H9 -2.08 -4.25 1.80; H10 -0.53 -4.07 2.68; C11 -1.35 -1.97 4.29; H12 -1.34 -0.88 4.43; H13 -1.96 -2.42 5.08; H14 -0.32 -2.34 4.42; N15 -1.26 -1.53 1.84; C16 -1.81 3.42 3.19; H17 -2.29 3.42 2.20; H18 -0.85 3.95 3.13; H19 -2.46 3.97 3.88; C20 -1.65 1.97 3.69; C21 -3.06 1.35 3.78; H22 -3.71 2.01 4.37; H23 -3.49 1.25 2.77; H24 -3.04 0.37 4.26; C25 -1.00 1.98 5.09; H26 -0.87 0.95 5.47; H27 -1.64 2.53 5.79; H28 -0.02 2.47 5.06; N29 -0.82 1.18 2.80; C30 2.02 -0.97 4.02; H31 1.75 0.04 4.36; H32 1.65 -1.69 4.77; H33 3.11 -1.05 3.97; N34 1.40 -1.25 2.72; C35 1.71 -2.41 2.15; H36 1.02 -2.81 1.40; H37 2.80 -2.60 0.73; H38 2.34 -3.13 2.69; C39 1.59 2.87 2.43; H40 0.68 3.28 1.98; H41 2.42 3.58 2.24; H42 1.44 2.76 3.51; N43 1.90 1.55 1.83; C44 3.26 1.18 2.28; H45 3.51 0.15 1.97; H46 3.33 1.26 3.37; H47 4.01 1.86 1.84; W(s) -0.06 0.21 -1.06; Si(s) -1.47 -1.63 0.11; Si(s) 1.87 1.68 0.00; W(s) 3.17 -2.99 -1.11"}}, "notes": ["Whatever has over nine atoms other than H is in a wider cell than the rest. Each energy is taken against its own cell's clean slab."], "run_times": ["a search for a fragment's poses with the learned potential PET-MAD (159 atoms): 2,434 s on 16 vCPUs (AMD EPYC).", "a search for a step's saddles with the learned potential PET-MAD, 2 runs (159 atoms): 4,269 to 4,361 s each on 16 vCPUs (Intel Xeon).", "rev-vdW-DF2 search for a saddle and its ends in our DFT code, with the learned potential PET-MAD choosing the steps, 3 runs (159 atoms): 962 to 14,365 s each on 16 vCPUs (AMD EPYC, Intel Xeon).", "rev-vdW-DF2 relaxation of a slab in our DFT code (112 atoms): 51 s on 16 vCPUs (AMD EPYC).", "rev-vdW-DF2 single point on a slab in our DFT code, with a search for lower electronic states, 3 runs (112 to 159 atoms): 35 to 465 s each on 16 vCPUs (AMD EPYC).", "r²SCAN+rVV10 single point on a slab in our DFT code, with a search for lower electronic states, 2 runs (112 to 159 atoms): 165 to 188 s each on 16 vCPUs (AMD EPYC).", "optB88-vdW single point on a slab in our DFT code, with a search for lower electronic states, 2 runs (112 to 159 atoms): 110 to 134 s each on 16 vCPUs (AMD EPYC).", "RPBE single point on a slab in our DFT code, with a search for lower electronic states, 2 runs (112 to 159 atoms): 62 to 65 s each on 16 vCPUs (AMD EPYC).", "searches for saddles and their ends with a learned potential, and not DFT (159 atoms): 32 s on one shared H100.", "rev-vdW-DF2 force constants of an adsorbate by finite differences in our DFT code, 8 runs (159 atoms): 686 to 1,410 s each on 16 vCPUs (AMD EPYC)."]}